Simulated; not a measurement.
{"material": "amorphous MgAl₂O₄", "defect": "Ti in place of Mg", "method": "These results are calculated by density functional theory, in the hybrid HSE06 unless a key names another functional. The film is modelled by 6 periodic cells, with no surface, which were chosen from 8 for a low energy and a wide gap. First the learned potential PET-MAD-S 1.6 quenched them from the melt at about 60 K/ps, with springs to keep hot anions from pairing. r²SCAN then aged each by keeping whichever of over 100 local disturbances lowered it, and r²SCAN+rVV10 relaxed it to zero stress. Plain r²SCAN then relaxed its atoms once more. Each site is a random Mg atom of a cell. The film only relaxes about the defect, and isn't melted or annealed with it, so an impurity that was there during growth may be bonded otherwise. Our plane-wave PAW DFT code relaxed each charge at fixed volume and spin, first in r²SCAN (500 eV) from distorted starts and from the neighbouring charges' structures, and then in HSE06 (450 eV) from the best of those, at the k-point (¼, ¼, ¼), with Γ too for the band edges. Spin–orbit coupling and zero-point motion are left out. Charged cells have Kumagai and Oba's correction, and vertical levels that of Gake et al., both in our own code, with the film's dielectric constants from perturbation theory in r²SCAN, at Γ in one to three of its cells.", "known_error": "In our tests, mostly on vacancies, H and main-group guests in oxides and nitrides, a site's thermodynamic level in HSE06 moved by 0.05 eV in VASP at the same structures (root mean square), by 0.2 in a cell four times as large, and by 0.2 with 60% more starts, which moved a mean of six sites by 0.1. Most hardly moved, and a few by 1 eV or more. Those starts moved HSE06's vertical levels by 0.4 eV, and formation energies in both HSE06 and r²SCAN by 0.2, apart from two sites in Si₃N₄. Where we compared them, HSE06's gaps of such cells lay from about 1.5 eV under measured ones (SiO₂ and AlN) to about 1 over (Nb₂O₅), so whether a level near an edge is in a real film's gap isn't settled.", "check_against_measurements": "In HSE06, eleven vertical levels in amorphous oxides were 0.9 eV from measured absorption, photoemission and detrapping energies (root mean square), which misses our bar of 0.6, though an absorption also has the attraction that these leave out. The error in a change was 1.2 eV, against 2.1 for predicting none. HSE06's thermodynamic levels in two silicate glasses failed against redox potentials in melts: under 80% of pairs were in order, and changes were worse than predicting none. A melt compensates each charge and these cells don't, and the errors follow the defect's charge, by about 1 eV for each unit.", "definitions": "A level is the Fermi level at which two relaxed charges are equal in energy, whatever barrier lies between them. A vertical level keeps the atoms of its first charge, and has no attraction between electron and hole. Each method's edges are its own highest filled and lowest empty levels of the same cell with nothing added. They can be tail states, and they and the film's own traps can lie on the miscoordinated atoms that a fast quench leaves. U is the level at which a charge gains an electron less that at which it loses one. It is given only at sites where every carrier is on or beside the defect, and the spin on the Ti changes in both steps with no bond between anions made or broken, so its mean needn't be the difference of the mean levels. A carrier counts as spread if under about half of it lies in a sphere of 15 atoms' volume. So small a cell can't hold a shallow, hydrogen-like state. A state with no unpaired electron is spin-restricted. Each method has its own state of each charge, which is the lowest that it found, except that one with a spread carrier has to be 0.7 eV lower to count, and one with a carrier trapped elsewhere 0.5 eV. Charges that weren't tried can be lower, as the film itself can trap further carriers. A bond is any contact within 0.45 Å of the covalent radii's sum that no third atom bridges at over 80°. Formation energies have the Fermi level at the method's own valence edge, and exchange atoms with ω-Ti and hcp Mg. They leave out what the glass itself gained, where undoing the defect shows a gain. If the Ti held all the change, its formal valence would be the charge plus 2. An atom's spin or share is that in its Voronoi cell.", "charges_tried": ["+2", "+1", "0", "−1"], "site": "6 of 6", "place_angstrom": [0.45, 5.89, 0.9], "bonds_of_the_Mg_that_was_there_in_r2scan": "O at 2.01, O at 2.04, O at 2.08, O at 2.09, O at 2.13 Å", "the_host_cells_atoms_by_number_of_bonds_in_r2scan": {"Al": {"4": 23, "5": 6, "6": 1}, "Mg": {"4": 3, "5": 10, "6": 2}, "O": {"2": 1, "3": 36, "4": 23}}, "structure_before_relaxing_made_from_the_r2scan_host": {"lattice_angstrom": [[10.777, 0.455, 0.009], [0.46, 10.719, 0.26], [0.009, 0.255, 10.437]], "positions_angstrom": {"Al1": [5.58, 5.84, 9.17], "Al2": [3.42, 5.68, 2.55], "Al3": [3.19, 7.6, 10.4], "Al4": [10.91, 7.43, 4.45], "Al5": [8.45, 6.9, 9.33], "Al6": [9.54, 1.16, 0.2], "Al7": [2.92, 4.73, 9.94], "Al8": [7.82, 10.44, 2.09], "Al9": [3.44, 0.63, 5.79], "Al10": [1.06, 5.34, 6.93], "Al11": [5.1, 0.59, 8.4], "Al12": [5.46, 10.96, 3.28], "Al13": [1.21, 2.28, 7.05], "Al14": [6.69, 5.85, 2.71], "Al15": [5.14, 2.85, 4.36], "Al16": [1.05, 9.65, 5.52], "Al17": [4.01, 3.77, 7.15], "Al18": [10.53, 1.83, 4.26], "Al19": [8.96, 7.82, 1.98], "Al20": [1.14, 8.8, 1.33], "Al21": [8.56, 9.92, 9.48], "Al22": [2.88, 5.2, 4.97], "Al23": [10.39, 8.37, 7.39], "Al24": [2.62, 1.91, 9.52], "Al25": [9.21, 4.4, 7.42], "Al26": [1.63, 0.43, 1.91], "Al27": [6.62, 8.29, 3.85], "Al28": [11.25, 3.87, 10.9], "Al29": [7.09, 1.99, 6.51], "Al30": [5.28, 3.91, 1.31], "Mg31": [6.42, 8.4, 0.44], "Mg32": [6.76, 9.64, 7.0], "Mg33": [8.61, 10.13, 4.85], "Mg34": [3.24, 8.6, 4.04], "Mg35": [9.54, 4.7, 3.35], "Mg36": [6.44, 4.97, 5.8], "Mg37": [7.59, 2.41, 3.0], "Mg38": [1.14, 10.15, 9.04], "Mg39": [9.51, 1.0, 7.07], "Mg40": [8.37, 6.99, 5.31], "Mg41": [8.75, 4.52, 0.59], "Mg42": [4.3, 10.02, 1.06], "Mg43": [6.89, 3.56, 8.7], "Mg44": [2.75, 2.63, 2.42], "O45": [10.46, 10.87, 4.7], "O46": [2.54, 9.39, 2.22], "O47": [1.3, 1.29, 8.51], "O48": [1.77, 8.66, 10.11], "O49": [1.33, 8.23, 4.53], "O50": [3.48, 6.61, 4.06], "O51": [3.31, 3.4, 8.81], "O52": [2.79, 4.26, 3.44], "O53": [5.02, 10.57, 7.17], "O54": [6.17, 4.46, 10.26], "O55": [7.74, 4.51, 2.29], "O56": [11.22, 9.96, 7.28], "O57": [10.61, 4.61, 1.73], "O58": [6.79, 0.56, 3.42], "O59": [9.0, 8.45, 8.53], "O60": [0.23, 3.79, 7.29], "O61": [2.77, 5.04, 6.8], "O62": [7.05, 7.43, 2.1], "O63": [9.5, 6.68, 3.57], "O64": [8.37, 9.09, 3.19], "O65": [1.2, 4.74, 10.0], "O66": [4.53, 8.32, 0.25], "O67": [2.71, 10.2, 5.5], "O68": [9.26, 2.89, 3.88], "O69": [8.2, 11.1, 6.63], "O70": [6.72, 2.97, 5.14], "O71": [2.91, 2.23, 6.52], "O72": [7.25, 8.64, 5.49], "O73": [3.59, 3.76, 0.94], "O74": [3.87, 0.73, 9.61], "O75": [3.85, 6.18, 9.47], "O76": [6.9, 10.19, 9.01], "O77": [8.41, 9.19, 0.7], "O78": [9.37, 0.44, 9.09], "O79": [1.0, 5.57, 5.15], "O80": [8.39, 5.31, 6.21], "O81": [0.62, 10.52, 1.11], "O82": [8.37, 2.8, 7.48], "O83": [9.88, 8.12, 5.76], "O84": [5.13, 9.24, 3.8], "O85": [0.14, 1.45, 6.0], "O86": [4.4, 1.28, 4.47], "O87": [6.14, 10.24, 1.61], "O88": [1.12, 1.51, 3.17], "O89": [9.79, 3.11, 10.33], "O90": [4.51, 4.16, 5.38], "O91": [5.55, 2.85, 2.65], "O92": [8.17, 1.18, 1.26], "O93": [6.62, 6.41, 4.37], "O94": [2.45, 6.37, 1.26], "O95": [9.14, 6.56, 0.51], "O96": [6.7, 7.16, 9.39], "O97": [1.72, 1.91, 0.62], "O98": [0.48, 6.57, 7.94], "O99": [3.46, 0.77, 2.1], "O100": [5.12, 5.5, 2.06], "O101": [5.79, 2.13, 7.78], "O102": [8.58, 5.16, 8.91], "O103": [5.59, 4.83, 7.69], "O104": [10.78, 8.09, 1.86], "Ti105": [0.45, 5.89, 0.9]}}, "gap_in_hse06_ev": 5.0, "gap_in_r2scan_ev": 3.91, "levels": [{"charges": "+2/+1", "above_valence_edge_in_hse06_ev": 2.65, "below_conduction_edge_in_hse06_ev": 2.35, "above_valence_edge_in_r2scan_ev": 2.12}, {"charges": "+1/0", "above_valence_edge_in_hse06_ev": 4.37, "below_conduction_edge_in_hse06_ev": 0.63, "above_valence_edge_in_r2scan_ev": 3.56}, {"charges": "0/−1", "above_valence_edge_in_hse06_ev": 5.15, "below_conduction_edge_in_hse06_ev": -0.14, "above_valence_edge_in_r2scan_ev": 4.22, "notes_on_hse06": ["Here it lies above the conduction edge, so charge −1 is at best metastable.", "Here a carrier lies mainly on the film's atoms beyond the defect's first neighbours at charge −1, in a trap that the film has anyway or that the defect made."]}], "vertical_levels": [{"from_charge": "+2", "to_charge": "+1", "above_valence_edge_in_hse06_ev": 4.85, "below_conduction_edge_in_hse06_ev": 0.15}, {"from_charge": "+1", "to_charge": "+2", "above_valence_edge_in_hse06_ev": 0.82, "below_conduction_edge_in_hse06_ev": 4.18}, {"from_charge": "0", "to_charge": "+1", "above_valence_edge_in_hse06_ev": 2.87, "below_conduction_edge_in_hse06_ev": 2.13}], "u_by_charge_in_hse06_ev": {"+1": 1.72}, "states_in_hse06": [{"charge": "+2", "unpaired_electrons": 0, "lowest_of_the_charges_tried_at_fermi_levels": "below 2.65 eV", "formation_energy_in_r2scan_ev": -4.14, "correction_included_in_hse06_ev": 0.82, "bonds_of_the_added_Ti": "O at 1.75, O at 1.81, O at 1.97, O at 2.00, O at 2.13 Å", "unpaired_electrons_tried_in_either_method": [0], "starts": {"HSE06": 1, "r²SCAN": 7}, "largest_force_ev_per_angstrom": 0.008, "relaxed_positions_of_atoms_that_moved_over_0.15_angstrom": {"Al19": [9.05, 7.92, 2.1], "Al24": [2.46, 1.97, 9.6], "Al27": [6.3, 8.1, 4.06], "Al28": [10.91, 3.3, 12.24], "Mg31": [6.41, 8.28, 0.62], "Mg35": [9.41, 4.8, 3.65], "Mg37": [7.59, 2.35, 2.86], "Mg41": [8.53, 4.41, 0.48], "Mg44": [3.04, 2.63, 2.27], "O45": [10.44, 10.95, 4.85], "O51": [3.13, 3.42, 8.8], "O52": [2.96, 4.2, 3.4], "O54": [6.37, 4.45, 10.29], "O57": [10.97, 4.78, 2.15], "O62": [7.12, 7.53, 2.41], "O64": [8.91, 9.38, 3.05], "O65": [1.21, 5.11, 10.08], "O67": [2.59, 10.33, 5.43], "O68": [9.53, 2.84, 3.31], "O70": [6.81, 2.92, 5.03], "O73": [3.7, 3.8, 0.84], "O77": [8.34, 9.01, 0.65], "O80": [8.57, 5.13, 5.85], "O84": [4.99, 9.21, 3.96], "O85": [-0.01, 1.71, 6.0], "O87": [6.13, 10.08, 1.71], "O89": [9.79, 3.13, 10.88], "O92": [7.99, 1.13, 1.09], "O93": [6.5, 6.32, 4.49], "O95": [9.3, 6.32, 0.52], "O96": [6.79, 7.12, 9.57], "O97": [1.69, 1.94, 0.77], "O98": [0.69, 6.68, 7.91], "O101": [5.65, 2.18, 7.65], "O102": [8.6, 5.22, 8.74], "O104": [10.84, 7.96, 1.65], "Ti105": [0.46, 5.69, 0.99]}}, {"charge": "+1", "unpaired_electrons": 1, "carriers": "on or beside the defect", "lowest_of_the_charges_tried_at_fermi_levels": "above 2.65 eV and below 4.37 eV", "formation_energy_in_r2scan_ev": -2.02, "correction_included_in_hse06_ev": 0.31, "bonds_of_the_added_Ti": "O at 1.91, O at 1.93, O at 2.05, O at 2.11, O at 2.13 Å", "atoms_with_most_spin": [{"atom": "Ti105", "spin": 0.91}], "unpaired_electrons_tried_in_either_method": [1], "starts": {"HSE06": 1, "r²SCAN": 9}, "largest_force_ev_per_angstrom": 0.017, "relaxed_positions_of_atoms_that_moved_over_0.15_angstrom": {"Al27": [6.32, 8.14, 4.0], "Mg41": [8.56, 4.46, 0.51], "O62": [7.07, 7.54, 2.35], "O64": [8.82, 9.33, 3.04], "O83": [9.88, 8.01, 5.86], "O84": [5.0, 9.24, 3.89], "O92": [8.07, 1.19, 1.15], "O93": [6.5, 6.34, 4.46], "O98": [0.63, 6.62, 8.0], "O104": [10.8, 8.07, 1.62]}}, {"charge": "0", "unpaired_electrons": 2, "carriers": "on or beside the defect", "lowest_of_the_charges_tried_at_fermi_levels": "above 4.37 eV", "formation_energy_in_r2scan_ev": 1.54, "bonds_of_the_added_Ti": "O at 2.11, O at 2.15, O at 2.15, O at 2.19, O at 2.21 Å", "atoms_with_most_spin": [{"atom": "Ti105", "spin": 1.73}], "unpaired_electrons_tried_in_either_method": [0, 2], "starts": {"HSE06": 1, "r²SCAN": 11}, "largest_force_ev_per_angstrom": 0.021, "relaxed_positions_of_atoms_that_moved_over_0.15_angstrom": {"Ti105": [0.49, 6.03, 0.67]}}, {"charge": "−1", "unpaired_electrons": 1, "carriers": "some trapped elsewhere in the film", "formation_energy_in_r2scan_ev": 5.76, "correction_included_in_hse06_ev": 0.13, "bonds_of_the_added_Ti": "O at 2.11, O at 2.16, O at 2.17, O at 2.18, O at 2.23 Å", "atoms_with_most_spin": [{"atom": "Ti105", "spin": 1.73}, {"atom": "Mg43", "spin": -0.36, "from_the_added_atom_angstrom": 6.2, "bonds": "O at 1.98, O at 2.07, O at 2.16, O at 2.21 Å"}], "other_minima": [{"uncorrected_energy_over_this_in_hse06_ev": 0.0, "unpaired_electrons": 3}], "unpaired_electrons_tried_in_either_method": [1, 3], "starts": {"HSE06": 4, "r²SCAN": 14}, "largest_force_ev_per_angstrom": 0.022, "relaxed_positions_of_atoms_that_moved_over_0.15_angstrom": {"Al17": [4.08, 3.64, 7.13], "Mg43": [6.67, 3.24, 8.88], "O65": [1.29, 4.66, 9.9], "O92": [8.31, 1.12, 1.41], "O101": [5.57, 2.16, 7.5], "O102": [8.74, 5.28, 8.95], "Ti105": [0.48, 6.05, 0.61]}}]}